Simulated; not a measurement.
{"formula": "KTlBeF6", "space_group": "P2_1/m", "property": "electric field gradients and quadrupole couplings", "method": {"name": "r²SCAN", "program": "dft", "known_error": "In our tests on 74 crystals, 83 quadrupole couplings of various elements lay typically 10% from the measured ones, and within 25% four times in five, though small ones can be far off."}, "notes": ["The gradients are for atoms at rest. Vzz is the tensor's principal value of largest size. A coupling is the size of eQVzz/h, for the isotope's tabulated quadrupole moment Q (Stone, IAEA, INDC(NDS)-0833, 2021). A site's number counts its element's sites in the structure's order.", "Spin–orbit coupling is left out, which can move the gradients at and beside Tl. In our tests it moved some heavy elements' by next to nothing, and Bi's in Bi₂Se₃ by over half.", "We haven't compared a gradient at Tl with measurement, so the known error doesn't cover it.", "The remaining notes are on the crystal's structure and ground state.", "The gap of a halide in r²SCAN is typically 25 to 35% too narrow, by our tests."], "caution": "Some of these results are doubtful; see the notes after them.", "structure": {"cell": {"a": 6.363, "b": 5.773, "c": 6.782, "beta": 112.68}, "sites": [["K", "2e", 0.064, 0.25, 0.2096], ["Tl", "2e", 0.3883, 0.25, 0.8231], ["Be", "2e", 0.7612, 0.25, 0.5352], ["F", "2e", 0.5353, 0.25, 0.5657], ["F", "2e", 0.9712, 0.25, 0.7485], ["F", "4f", 0.222, 0.5345, 0.5978], ["F", "4f", 0.3192, 0.0008, 0.0431]], "relaxed_in": "r²SCAN", "starting_structure": "a guess, made by putting other elements into another crystal's structure, and relaxing or resizing it with learned potentials"}, "values": {"sites": {"K": {"Vzz_1e21_V_per_m2": 0.66, "asymmetry": 0.88, "Vzz_axis": "at 80° to its shortest bond (to F)", "isotope": "39K", "quadrupole_coupling_size_MHz": 0.964, "highest_NQR_line_MHz": 0.54}, "Tl": {"Vzz_1e21_V_per_m2": 9.32, "asymmetry": 0.77}, "Be": {"Vzz_1e21_V_per_m2": -0.152, "asymmetry": 0.89, "isotope": "9Be", "quadrupole_coupling_size_MHz": 0.194, "highest_NQR_line_MHz": 0.109}, "F1": {"Vzz_1e21_V_per_m2": 9.87, "asymmetry": 0.44}, "F2": {"Vzz_1e21_V_per_m2": 6.93, "asymmetry": 0.3}, "F3": {"Vzz_1e21_V_per_m2": 11.4, "asymmetry": 0.06}, "F4": {"Vzz_1e21_V_per_m2": 7.72, "asymmetry": 0.98}}}, "ground_state": {"method": "r²SCAN", "program": "dft", "energy_above_hull_meV_per_atom": 0, "magnetic_order": "none"}, "notes_on_the_results": {"notes": ["Where the asymmetry is near 1, Vzz's sign and axis say little."]}, "run_times": {"this_property": ["r²SCAN single point with electric field gradients (18 atoms, 180 k-points): 8 s on 16 vCPUs (Intel Xeon)."]}}